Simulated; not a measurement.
{"formula": "Y3Mg4Pd4", "space_group": "Immm", "property": "relaxed structure and formation energy", "method": {"name": "r²SCAN", "program": "dft", "known_error": "On alloys and other crystals with few anions or none in our tests, it missed measured formation enthalpies by 0.05 eV per atom and volumes by 1.5% on average. Its competing phases and elements may have used any of our builds. Put on one zero, their energies agreed within 0.13 meV per atom in nine of ten, but about one magnetic run in fifty ended in another state."}, "notes": ["A learned potential took the relaxation's first steps, and DFT finished it. No distortion of lower symmetry was looked for, except any that an order of spins or orbitals brings, so the crystal may be unstable against one.", "The hull is built from a list of measured and predicted phases of these elements, in the same method. Most of those were relaxed by a learned potential and then loosely by DFT, which in a few left the potential's cell as it was.", "In our tests the cohesive energies of 22 transition metals missed by 0.4 eV per atom on average, and a compound carries its elements' errors in proportion.", "The states at the Fermi level are averaged over about 0.1 eV.", "A label such as Y1 counts that element's sites, in the structure's order.", "The formation energy is relative to hcp Y (ferromagnetic in r²SCAN, unlike the real metal; the moments lower that metal by about 40 meV per Y atom), hcp Mg and fcc Pd (ferromagnetic in r²SCAN, unlike the real metal; the moments lower that metal by about 10 meV per Pd atom).", "Our list of phases has no other structure of this formula, so none was compared."], "structure": {"cell": {"a": 3.915, "b": 8.042, "c": 14.749}, "sites": [["Y", "2a", 0, 0, 0], ["Y", "4j", 0.5, 0, 0.3849], ["Mg", "8l", 0, 0.309, 0.3279], ["Pd", "4h", 0, 0.1915, 0.5], ["Pd", "4i", 0, 0, 0.2348]], "relaxed_in": "r²SCAN", "before_relaxation": {"source": "a calculated one from the Alexandria database", "space_group": "Immm", "cell": {"a": 3.977, "b": 8.048, "c": 14.722}, "sites": [["Y", "2a", 0, 0, 0], ["Y", "4j", 0.5, 0, 0.384], ["Mg", "8l", 0, 0.3079, 0.3279], ["Pd", "4h", 0, 0.1914, 0.5], ["Pd", "4i", 0, 0, 0.2326]]}}, "values": {"formation_energy_eV_per_atom": -0.649, "energy_above_hull_meV_per_atom": 44, "cohesive_energy_eV_per_atom": 3.89, "band_gap_eV": 0.0, "states_at_fermi_level_per_eV_per_atom": 0.52, "unenhanced_sommerfeld_coefficient_mJ_per_K2_per_mol_of_atoms": 1.23, "density_g_per_cm3": 5.65, "volume_Å3_per_atom": 21.11, "magnetic_order": "none", "dimensions_of_bonding": 3, "is_polar": false, "nearest_neighbours_Å": {"Mg–Pd": 2.65, "Y–Pd": 2.96}, "neighbours": {"Y1": "6 Pd (4 at 3.16 and 2 at 3.46 Å) and 8 Mg at 3.55 Å", "Y2": "6 Pd (2 at 2.96 and 4 at 3.01 Å), 6 Mg (4 at 3.27 and 2 at 3.49 Å) and 1 Y at 3.39 Å", "Mg": "4 Pd (2 at 2.65, 1 at 2.71 and 1 at 2.84 Å), 3 Mg (1 at 3.07 and 2 at 3.16 Å) and 5 Y (2 at 3.27, 1 at 3.49 and 2 at 3.55 Å)", "Pd1": "2 Mg at 2.71 Å (139° apart), 6 Y (4 at 3.01 and 2 at 3.16 Å) and 1 Pd at 3.08 Å", "Pd2": "6 Mg (4 at 2.65 and 2 at 2.84 Å) and 3 Y (2 at 2.96 and 1 at 3.46 Å)"}, "lowest_mixture_of_other_formulas": [{"formula": "YMgPd", "space_group": "P-62m", "share_of_atoms": 0.818, "formation_energy_eV_per_atom": -0.688, "structure_is_from": "the Materials Project"}, {"formula": "MgPd", "space_group": "Pm-3m", "share_of_atoms": 0.182, "formation_energy_eV_per_atom": -0.717, "structure_is_from": "the Materials Project"}], "energy_above_that_mixture_meV_per_atom": 44}, "notes_on_the_results": {"notes": ["No lower state came from starting with parallel or opposed spins."]}, "run_times": {"relaxation_and_ground_state": ["The learned potential PET-MAD, first guess at the structure, which DFT may not use (11 atoms): 16 s on 4 vCPUs (AMD EPYC).", "r²SCAN single point, 10 runs (11 atoms): from 11 s (135 k-points, light settings) to 32 s (135 k-points, spin-polarised, light settings) on 4 vCPUs (AMD EPYC), summing to 3.1 min.", "r²SCAN single point, 3 runs (22 atoms, spin-polarised, light settings): from 18 s (80 k-points) to 21 s (96 k-points) on 16 vCPUs (AMD EPYC), summing to 59 s.", "r²SCAN relaxation (11 atoms, 192 k-points, 5 steps): 14 s on 16 vCPUs (AMD EPYC).", "r²SCAN single point with band energies (11 atoms, 225 k-points, bands at 193 k-points): 13 s on 16 vCPUs (AMD EPYC).", "Together these used 37 vCPU-minutes."]}}